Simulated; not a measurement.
{"formula": "CsRbNaAs", "space_group": "P-3m1", "property": "refractive index and optical absorption", "method": {"name": "r²SCAN+rVV10 by independent particles, moved to HSE06's gap, without excitons, local fields, phonons or spin–orbit coupling", "program": "dft", "known_error": "In our tests on 54 crystals with direct gaps over 1.2 eV, it missed the refractive index measured below the gap by 3% on average, while Abbe numbers were about a quarter too high, and absorption near the edge was often only half the measured."}, "caution": "Some of these results are doubtful; see the notes after them.", "structure": {"cell": {"a": 5.411, "c": 11.697}, "sites": [["Cs", "2d", "1/3", "2/3", 0.0947], ["Rb", "2d", "1/3", "2/3", 0.4177], ["Na", "2c", 0, 0, 0.2663], ["As", "2d", "1/3", "2/3", 0.7367]], "relaxed_in": "r²SCAN+rVV10", "starting_structure": "a calculated one from the Open Quantum Materials Database"}, "values": {"refractive_index_at_long_wavelengths": 2.61, "electronic_permittivity": 6.79, "refractive_index_at_589_nm": 3.0, "refractive_index_at_589_nm_by_polarisation": {"across c": 3.04, "along c": 2.98}, "birefringence_at_long_wavelengths": 0.074, "birefringence_at_589_nm": 0.061, "abbe_number": null, "onset_of_direct_absorption_at_1_per_μm_eV": 1.12, "onset_above_band_gap_eV": 0.27, "onset_of_direct_absorption_at_10_per_μm_eV": 1.88, "direct_absorption_at_589_nm_per_μm": 30, "efficiency_of_an_ideal_solar_cell_0.5_μm_thick_by_direct_absorption_percent": 22.4}, "ground_state": {"method": "r²SCAN+rVV10", "program": "dft", "energy_above_hull_meV_per_atom": 0, "magnetic_order": "none"}, "notes_on_the_results": {"notes": ["Every transition is moved up by 0.22 eV, which makes the least direct gap 0.86 eV, as in HSE06. That is also its band gap.", "The transition across r²SCAN+rVV10's least direct gap, at Γ, is forbidden or nearly so: its Kane energy 2|p|²/m is under 0.01 eV. The first transition at that point whose mean Kane energy is 1 eV or more lies 0.24 eV higher.", "Some polarisation reaches 1 per μm at 1.11 eV, and at 1.27 eV all of them do, a spread of 0.16 eV. By axis, it is first reached at 1.11 eV across c and 1.27 eV along c.", "Up to 8 eV, the mean ε₂, smoothed by 0.1 eV, has peaks of 8.2 at 2.1 eV and 8.4 at 4.2 eV.", "Light of 589 nm lies above the direct gap, so the index there is the real part of a complex one, which we haven't tested and which can change fast with the wavelength. The mean index doesn't rise from 656 nm to 486, where it is 3.65 and 2.21, so it has no Abbe number.", "Sunlight (AM1.5G) offers 52.2 mA/cm² above the band gap of 0.86 eV, of which a film 500 nm thick on a mirror, with no reflection at its front, absorbs 42.9. With only the radiative loss of a perfect absorber with that gap, a film's efficiency would be 22.4%.", "Spin–orbit coupling, which is left out, narrows the band gap by 0.07 eV, and may move the onsets by as much.", "The onsets share the error of HSE06's gap. In our tests on 27 semiconductors to which it gave under 1 eV, HSE06 missed the measured gap by 0.2 eV on average.", "The remaining notes are on the crystal's structure and ground state.", "The crystal's strongest bonds, judged by their lengths, formed layers before its relaxation, and now form a three-dimensional network.", "At its size, the gap in r²SCAN+rVV10 is typically 20 to 40% too narrow, by our tests, and can be under half the real one."]}, "run_times": {"this_property": ["HSE06 single point with band energies (8 atoms, 75 k-points, bands at 5 k-points): 24 s on 16 vCPUs (AMD EPYC).", "r²SCAN+rVV10 single point with independent-particle optics (8 atoms, 144 k-points, 93 bands, k·p interpolation between the k-points): 66 s on 4 vCPUs (Intel Xeon).", "r²SCAN+rVV10 single point with independent-particle optics (8 atoms, 144 k-points, 1 k-point for the optics, 15 empty bands): 37 s on 4 vCPUs (Intel Xeon).", "Together these used 13 vCPU-minutes."]}}